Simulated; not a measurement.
{"molecule": "HfF4(OMe2)", "what": "How (dimethyl ether)tetrafluorohafnium ionises, takes up an electron and breaks into ions, in the gas", "formula": "C2H6F4HfO", "ligands": {"OMe2": "dimethyl ether"}, "about": "Each species is calculated as one molecule in vacuum, in its lowest form found. Molecules are chosen to fill series, and some have never been made.", "series": ["The ions of MF4(OMe2), in the gas", "The ions of Hf(OMe2)X4, in the gas", "The ions of HfF4L (L neutral), in the gas", "Ions by the loss of F from MF4(OMe2), in the gas", "Ions by the loss of X from Hf(OMe2)X4, in the gas", "Ions by the loss of F from HfF4L (L neutral), in the gas", "Ions by the loss of OMe2 from MF4(OMe2), in the gas", "Ions by the loss of OMe2 from Hf(OMe2)X4, in the gas", "Ions by the loss of L from HfF4L (L neutral), in the gas"], "method": {"program": "PySCF 2.15.1, with density fitting. Our own code converges most of its orbitals, by direct minimisation, moves the atoms, and does some of its sums in a faster order.", "structures": "Relaxed in ωB97X-D3(BJ) and def2-TZVP (def2-SVP on C and H past 12 atoms), with core potentials beyond Kr, and with diffuse s and p functions for an anion. Differences of its forces gave the harmonic vibrations. Hirshfeld's charges and spins rest on spherical, spin-restricted Hartree–Fock atoms in their ground configurations, with fractional fillings.", "search": "A neutral's shapes, conformers and spins were searched with the learned potential OrbMol-v2, and then with DFT. Each ion was relaxed in its likely spins, first in def2-SVP, from the neutral's structure, from forms that the potential proposed and, with up to 8 atoms, from stretched and bent ones. It's the lowest form that any start reached, even if its bonds changed. Other isomers weren't searched for, and may lie lower. For HfF4(OMe2)⁻ and HfF3(OMe2)⁻, a low form with other bonds that the search had passed over was then tried in ωB97M-V. Whatever its spin, such a further form is given only if, with the shared terms, it's over 0.05 eV below the first in ωB97M-V, and below it in another functional too.", "energies": "Differences of single points on those structures, with all electrons and scalar relativity (X2C), in x2c-TZVPPall with diffuse s, p and d functions (on H, x2c-TZVPall with a diffuse s). Each electronic state is the lowest found in ωB97X-D3(BJ), and the other methods start from it. Open shells are unrestricted, and so is a singlet where that was found to lower it. The main method is ωB97M-V, whose VV10 term is added after convergence, and B2GP-PLYP is a double hybrid. Each species has the spin that is lowest in ωB97M-V, unless all three other functionals put another lower. PBE0, and r²SCAN more so, tend to spread a hole or an extra electron too widely, which makes such ions too stable. An anion counts only if it holds its electron, in ωB97M-V and at its own structure, since the energy of one that doesn't depends on the basis.", "shared_terms": "Every method's value includes the same spin–orbit shift, from two-component X2C with Boettger's screening, in a split-valence basis, with 30% exact and 70% non-collinear Slater exchange, whose spin part is scaled where a transition metal's spin would otherwise change. In tests that scaling itself lowered a state by up to 0.14 eV (2% of an ionisation energy), and which states had it isn't recorded. The shift can also miss much of a degenerate level's lowering, which matters most in small radicals of heavy metals. Adiabatic values and thresholds are for 0 K, with the same unscaled zero-point energies. Vertical ones have none. An affinity is positive where the anion lies below the neutral.", "neutrals_whose_search_was_refined_in_PBE0-D3(BJ)_in_dft": ["HfF4(OMe2)", "HfF4", "Me2O"]}, "checks_against_measurements": ["On 24 measured vertical ionisation energies of transition metals' compounds (d⁰ and d¹⁰ halides and oxides, metallocenes and two carbonyls), ωB97M-V is off by a mean of 0.22 eV (2.3%), which passes the limit of 5% that was set beforehand, as do its trends. It had no case like this one, so this counts as unchecked.", "On 23 measured adiabatic ionisation energies of transition metals' compounds (small oxides, carbonyls, Cp compounds and three monofluorides), ωB97M-V is off by a mean of 0.22 eV (2.9%), which passes the limit of 5% that was set beforehand, as do its trends. It had no case like this one, so this counts as unchecked.", "On 36 measured adiabatic electron affinities of transition metals' compounds (mostly oxides and carbonyls, with only two halides), ωB97M-V is off by a mean of 0.20 eV (9.8%), which passes the limit of 12% that was set beforehand, as do its trends. It had no case like this one, so this counts as unchecked.", "On 14 measured vertical detachment energies (two thirds of them of metal halides' closed-shell anions), ωB97M-V is off by a mean of 0.13 eV (2.7%), but that is too few to judge. It gave no value for 1 more. Its mean signed error is -2.0%, and its largest is 0.22 eV. Its differences between related molecules are 17% off, and 5 of the 5 that are clearly not zero have the right sign. The other methods' mean errors are PBE0-D3(BJ) 11.1% on 14, r²SCAN-D4 15.0% on 14, B2GP-PLYP-D3(BJ) 5.4% on 14, CCSD(T) 1.2% on 14.", "On 16 measured thresholds of dissociative ionisation (of halomethanes, three hydrides and three carbonyls), ωB97M-V is off by a mean of 0.25 eV (2.1%), which passes the limit of 3% that was set beforehand, as do its trends. It had no case like this one, so this counts as unchecked.", "Vertical affinities and the other thresholds have no check of their own."], "check_of_the_search": "120 of these molecules, of up to 25 atoms, were drawn at random and calculated again from other starts, with twice the search. Of 63 main-group ones, 59 kept their ionisation energies and adiabatic affinity within 0.05 eV (about 0.5% of an ionisation energy), and in 1 a value changed by over 0.2 eV or only one search found the ion. Of 57 with a transition metal, 54 kept their ionisation energies and adiabatic affinity within 0.05 eV (about 0.5% of an ionisation energy), and in none a value changed by over 0.2 eV or only one search found the ion.", "check_in_a_second_code": "Psi4 1.11 repeated ωB97M-V's single points for 56 small molecules drawn at random, from its own first guess and with no search for the electronic state. Of 99 adiabatic ionisation energies and affinities, 88 agree within 0.02 eV (about 0.2% of an ionisation energy, or 1% of an affinity), and 9 differ by over 0.1 eV. In 8 of those Psi4's total energies are the higher, as they would be if it stopped in a higher state. The median difference is 0.3 meV. ", "doubts": ["Some of these results are doubtful; see the notes after them."], "ionisation": {"vertical_ionisation_energy": {"eV": {"ωB97M-V": 11.75, "PBE0-D3(BJ)": 11.53, "r²SCAN-D4": 11.19, "B2GP-PLYP-D3(BJ)": 11.88}, "agreement": "They agree on its sign, and span 0.69 eV (6% of ωB97M-V's).", "of_which_eV": {"spin–orbit": 0.0}}, "adiabatic_ionisation_energy": {"the_ion_is": "loosely held pieces", "eV": {"ωB97M-V": 10.4, "PBE0-D3(BJ)": 10.12, "r²SCAN-D4": 10.08, "B2GP-PLYP-D3(BJ)": 10.53}, "agreement": "They agree on its sign, and span 0.45 eV (4% of ωB97M-V's).", "of_which_eV": {"zero-point": -0.14, "spin–orbit": -0.01}}, "the_ion's_relaxation_from_the_neutral's_structure_in_ωB97M-V_eV": -1.22, "the_orbital_that_is_emptied_in_ωB97M-V": {"percent_on": {"O 2p": 63, "H 1s": 21, "C 2p": 10}, "rms_radius_Å": 1.5, "without_that_electron_it_is_a": "doublet"}, "notes": ["HfF4(OMe2)⁺ has 1 stretched or broken Hf–O bond (4.33 Å). Without the long bond, its pieces are HfF4 (Hirshfeld charge +0.10) and C2H6O (Hirshfeld charge +0.90).", "A spectrum is unlikely to show the adiabatic value, since that form is so unlike the neutral, and a barrier may lie between them.", "In the search's def2-SVP, the lowest form with the neutral's bonds is a doublet 0.1 eV higher, which may not be a minimum."]}, "attachment": {"adiabatic_electron_affinity": {"eV": {"ωB97M-V": -0.34, "PBE0-D3(BJ)": -0.3, "r²SCAN-D4": -0.29, "B2GP-PLYP-D3(BJ)": -0.36}, "agreement": "They agree on its sign, and span 0.07 eV (21% of ωB97M-V's).", "of_which_eV": {"zero-point": 0.05, "spin–orbit": -0.04}}, "anion's_vertical_detachment_energy": {"eV": {"ωB97M-V": 1.6, "PBE0-D3(BJ)": 1.7, "r²SCAN-D4": 1.71, "B2GP-PLYP-D3(BJ)": 1.63}, "agreement": "They agree on its sign, and span 0.11 eV (7% of ωB97M-V's).", "of_which_eV": {"spin–orbit": 0.01}}, "the_extra_electron's_orbital_in_the_relaxed_anion_in_ωB97M-V": {"percent_on": {"Hf 5d": 43, "Hf 6s": 40, "beyond the free atoms' filled and partly filled shells": 11}, "rms_radius_Å": 1.9, "without_that_electron_it_is_a": "singlet"}, "notes": ["At the neutral's structure, HfF4(OMe2)⁻ isn't bound in these calculations, so no vertical affinity is given.", "In ωB97M-V the anion lies above the neutral and a free electron, so it's at best metastable.", "With its dipole of 5.6 D in ωB97M-V, the neutral may hold an electron very weakly at its own structure, farther out than these bases reach."]}, "breaking": {"a_threshold_is": "The least energy that an electron has to bring, for two parts at rest in their lowest forms. An ion can appear later than that, since no barrier or rate of breaking is calculated, and attachment happens only at the molecule's resonances, which aren't calculated either. A negative threshold means that the step gives out energy. To break a bond into neutrals or an ion pair, an electron usually has to excite the molecule first, which can take several eV more than the energy given. Only the breaks that are listed were calculated, and another, such as one within a ligand or the loss of H2 or HX, may need less.", "breaks": [{"parts": [{"species": "HfF3(OMe2)", "name": "(dimethyl ether)trifluorohafnium", "spins": {"HfF3(OMe2)": "doublet", "HfF3(OMe2)⁺": "singlet", "HfF3(OMe2)⁻": "singlet"}, "in_ωB97M-V_eV": {"adiabatic ionisation energy": 5.57}}, {"species": "F", "name": "fluorine atom", "spins": {"F": "doublet", "F⁺": "triplet", "F⁻": "singlet"}, "in_ωB97M-V_eV": {"adiabatic ionisation energy": 17.43, "adiabatic electron affinity": 3.34}}], "thresholds": [{"bond dissociation energy at 0 K": "HfF4(OMe2) → HfF3(OMe2) + F", "eV": {"ωB97M-V": 7.05, "PBE0-D3(BJ)": 6.85, "r²SCAN-D4": 6.99, "B2GP-PLYP-D3(BJ)": 7.03}, "agreement": "They agree on its sign, and span 0.20 eV (3% of ωB97M-V's).", "of_which_eV": {"zero-point": -0.07, "spin–orbit": 0.03}}, {"dissociative ionisation": "e⁻ + HfF4(OMe2) → HfF3(OMe2)⁺ + F + 2 e⁻", "eV": {"ωB97M-V": 12.61, "PBE0-D3(BJ)": 12.45, "r²SCAN-D4": 12.62, "B2GP-PLYP-D3(BJ)": 12.58}, "agreement": "They agree on its sign, and span 0.17 eV (1% of ωB97M-V's).", "of_which_eV": {"zero-point": -0.06, "spin–orbit": -0.01}, "dissociation_energy_of_HfF4(OMe2)⁺_into_these_in_ωB97M-V_eV": 2.22}, {"dissociative ionisation": "e⁻ + HfF4(OMe2) → HfF3(OMe2) + F⁺ + 2 e⁻", "eV": {"ωB97M-V": 24.48, "PBE0-D3(BJ)": 24.28, "r²SCAN-D4": 24.51, "B2GP-PLYP-D3(BJ)": 24.4}, "agreement": "They agree on its sign, and span 0.23 eV (1% of ωB97M-V's).", "of_which_eV": {"zero-point": -0.07, "spin–orbit": 0.03}, "dissociation_energy_of_HfF4(OMe2)⁺_into_these_in_ωB97M-V_eV": 14.08}, {"dissociative attachment": "e⁻ + HfF4(OMe2) → HfF3(OMe2)⁻ + F", "eV": {"ωB97M-V": 6.44, "PBE0-D3(BJ)": 6.33, "r²SCAN-D4": 6.53, "B2GP-PLYP-D3(BJ)": 6.43}, "agreement": "They agree on its sign, and span 0.20 eV (3% of ωB97M-V's).", "of_which_eV": {"zero-point": -0.1, "spin–orbit": 0.05}, "dissociation_energy_of_HfF4(OMe2)⁻_into_these_in_ωB97M-V_eV": 6.1}, {"dissociative attachment": "e⁻ + HfF4(OMe2) → HfF3(OMe2) + F⁻", "eV": {"ωB97M-V": 3.71, "PBE0-D3(BJ)": 3.63, "r²SCAN-D4": 3.7, "B2GP-PLYP-D3(BJ)": 3.68}, "agreement": "They agree on its sign, and span 0.08 eV (2% of ωB97M-V's).", "of_which_eV": {"zero-point": -0.07, "spin–orbit": 0.03}, "dissociation_energy_of_HfF4(OMe2)⁻_into_these_in_ωB97M-V_eV": 3.37}, {"ion pair": "e⁻ + HfF4(OMe2) → HfF3(OMe2)⁺ + F⁻ + e⁻", "eV": {"ωB97M-V": 9.28, "PBE0-D3(BJ)": 9.23, "r²SCAN-D4": 9.34, "B2GP-PLYP-D3(BJ)": 9.23}, "agreement": "They agree on its sign, and span 0.11 eV (1% of ωB97M-V's).", "of_which_eV": {"zero-point": -0.06, "spin–orbit": -0.01}}]}, {"parts": [{"species": "HfF4", "name": "hafnium tetrafluoride", "spins": {"HfF4": "singlet", "HfF4⁺": "doublet", "HfF4⁻": "doublet"}, "in_ωB97M-V_eV": {"adiabatic ionisation energy": 14.04, "adiabatic electron affinity": 0.38}}, {"species": "Me2O", "name": "dimethyl ether", "spins": {"Me2O": "singlet", "Me2O⁺": "doublet"}, "in_ωB97M-V_eV": {"adiabatic ionisation energy": 9.73}, "notes": ["No form of Me2O⁻ was found that holds its electron and lies less than 1 eV above Me2O, in ωB97X-D3(BJ) and without zero-point energy."]}], "thresholds": [{"bond dissociation energy at 0 K": "HfF4(OMe2) → HfF4 + Me2O", "eV": {"ωB97M-V": 0.93, "PBE0-D3(BJ)": 0.82, "r²SCAN-D4": 0.89, "B2GP-PLYP-D3(BJ)": 0.98}, "agreement": "They agree on its sign, and span 0.16 eV (17% of ωB97M-V's).", "of_which_eV": {"zero-point": -0.07, "spin–orbit": -0.02}}, {"dissociative ionisation": "e⁻ + HfF4(OMe2) → HfF4⁺ + Me2O + 2 e⁻", "eV": {"ωB97M-V": 14.96, "PBE0-D3(BJ)": 14.69, "r²SCAN-D4": 14.61, "B2GP-PLYP-D3(BJ)": 15.23}, "agreement": "They agree on its sign, and span 0.62 eV (4% of ωB97M-V's).", "of_which_eV": {"zero-point": -0.09, "spin–orbit": 0.01}, "dissociation_energy_of_HfF4(OMe2)⁺_into_these_in_ωB97M-V_eV": 4.56}, {"dissociative ionisation": "e⁻ + HfF4(OMe2) → HfF4 + Me2O⁺ + 2 e⁻", "eV": {"ωB97M-V": 10.66, "PBE0-D3(BJ)": 10.4, "r²SCAN-D4": 10.35, "B2GP-PLYP-D3(BJ)": 10.8}, "agreement": "They agree on its sign, and span 0.45 eV (4% of ωB97M-V's).", "of_which_eV": {"zero-point": -0.17, "spin–orbit": -0.02}, "dissociation_energy_of_HfF4(OMe2)⁺_into_these_in_ωB97M-V_eV": 0.26}, {"dissociative attachment": "e⁻ + HfF4(OMe2) → HfF4⁻ + Me2O", "eV": {"ωB97M-V": 0.55, "PBE0-D3(BJ)": 0.41, "r²SCAN-D4": 0.46, "B2GP-PLYP-D3(BJ)": 0.58}, "agreement": "They agree on its sign, and span 0.17 eV (31% of ωB97M-V's).", "of_which_eV": {"zero-point": -0.11, "spin–orbit": 0.04}, "dissociation_energy_of_HfF4(OMe2)⁻_into_these_in_ωB97M-V_eV": 0.2}, {"ion pair": "e⁻ + HfF4(OMe2) → HfF4⁻ + Me2O⁺ + e⁻", "eV": {"ωB97M-V": 10.28, "PBE0-D3(BJ)": 10.0, "r²SCAN-D4": 9.92, "B2GP-PLYP-D3(BJ)": 10.4}, "agreement": "They agree on its sign, and span 0.48 eV (5% of ωB97M-V's).", "of_which_eV": {"zero-point": -0.21, "spin–orbit": 0.04}}]}], "notes": ["In ωB97M-V the lowest dissociative ionisation here is e⁻ + HfF4(OMe2) → HfF4 + Me2O⁺ + 2 e⁻, at 10.66 eV. It's the lowest in the other methods too.", "In ωB97M-V the lowest dissociative attachment here is e⁻ + HfF4(OMe2) → HfF4⁻ + Me2O, at 0.55 eV. It's the lowest in the other methods too."]}, "structures": [{"species": "HfF4(OMe2)", "spin": "singlet", "in_ωB97X-D3(BJ)": {"parts": [{"part": "Hf", "count": 1, "Hirshfeld_charge_e": 0.89}, {"part": "F", "count": 3, "distances_Å": {"Hf–F": 1.928}, "Hirshfeld_charge_e": -0.28}, {"part": "F", "count": 1, "distances_Å": {"Hf–F": 1.915}, "Hirshfeld_charge_e": -0.28}, {"part": "OMe2", "count": 1, "distances_Å": {"Hf–O": 2.33}, "Hirshfeld_charge_e": 0.26}], "angles_degrees": {"F–Hf–F": [99, 100, 116, 120], "F–Hf–O": [80, 81, 180]}, "zero_point_energy_eV": 2.468, "atoms_Å": "Hf 0.000 0.000 0.000; F 0.795 0.637 1.637; F -0.203 -1.849 0.456; F -1.833 0.421 -0.416; F 1.180 -0.173 -1.513; C -0.307 2.687 -1.791; O 0.258 2.250 -0.548; C 1.518 2.876 -0.273; H -0.430 3.781 -1.771; H 0.350 2.395 -2.626; H -1.287 2.206 -1.890; H 1.386 3.969 -0.261; H 2.255 2.593 -1.042; H 1.843 2.529 0.715"}}, {"species": "HfF4(OMe2)⁺", "spin": "doublet", "⟨S²⟩_in_ωB97M-V": 0.75, "starts_relaxed": {"by the learned potential": 23, "by DFT": 3}, "in_ωB97X-D3(BJ)": {"parts": [{"part": "Hf", "count": 1, "Hirshfeld_charge_e": 1.1, "Hirshfeld_spin": 0.0}, {"part": "F", "count": 2, "distances_Å": {"Hf–F": 1.888}, "Hirshfeld_charge_e": -0.24, "Hirshfeld_spin": 0.0}, {"part": "F", "count": 2, "distances_Å": {"Hf–F": 1.926}, "Hirshfeld_charge_e": -0.26, "Hirshfeld_spin": 0.0}, {"part": "OMe2", "count": 1, "distances_Å": {"Hf–O": 4.334}, "Hirshfeld_charge_e": 0.9, "Hirshfeld_spin": 0.99}], "angles_degrees": {"F–Hf–F": [98, 111, 112, 114], "F–Hf–O": [50, 111, 136]}, "zero_point_energy_eV": 2.331, "atoms_Å": "Hf 0.000 0.000 0.000; F -0.517 -0.005 -1.815; F -1.519 0.190 1.169; F 1.317 1.288 0.411; F 0.554 -1.751 0.577; C -0.735 -3.432 2.904; O -1.096 -2.235 3.548; C -2.409 -1.739 3.480; H -1.607 -4.027 2.604; H -0.030 -3.950 3.579; H -0.127 -3.099 2.025; H -3.132 -2.506 3.171; H -2.348 -0.903 2.737; H -2.619 -1.267 4.456"}}, {"species": "HfF4(OMe2)⁻", "spin": "doublet", "⟨S²⟩_in_ωB97M-V": 0.75, "starts_relaxed": {"by the learned potential": 23, "by DFT": 3}, "in_ωB97X-D3(BJ)": {"parts": [{"part": "Hf", "count": 1, "Hirshfeld_charge_e": 0.39, "Hirshfeld_spin": 0.91}, {"part": "F", "count": 2, "distances_Å": {"Hf–F": 1.984}, "Hirshfeld_charge_e": -0.34, "Hirshfeld_spin": 0.01}, {"part": "F", "count": 1, "distances_Å": {"Hf–F": 1.981}, "Hirshfeld_charge_e": -0.37, "Hirshfeld_spin": 0.02}, {"part": "F", "count": 1, "distances_Å": {"Hf–F": 2.008}, "Hirshfeld_charge_e": -0.36, "Hirshfeld_spin": 0.02}, {"part": "OMe2", "count": 1, "distances_Å": {"Hf–O": 2.713}, "Hirshfeld_charge_e": 0.01, "Hirshfeld_spin": 0.04}], "angles_degrees": {"F–Hf–F": [90, 91, 92, 149, 170], "F–Hf–O": [74, 76, 117]}, "zero_point_energy_eV": 2.415, "atoms_Å": "Hf 0.000 0.000 0.000; F 1.367 0.613 1.301; F -1.160 -0.619 1.482; F -1.599 0.387 -1.110; F 1.244 0.272 -1.553; C -0.337 3.002 -1.715; O 0.132 2.677 -0.417; C 1.450 3.154 -0.198; H -0.351 4.101 -1.852; H 0.306 2.537 -2.483; H -1.349 2.590 -1.808; H 1.481 4.256 -0.305; H 2.150 2.689 -0.914; H 1.739 2.858 0.818"}}], "notes_on_the_results": {"doubts": ["The methods disagree on the form of HfF4(OMe2)⁻: another is lower in PBE0-D3(BJ), by up to 0.12 eV."]}, "run_times": ["ωB97X-D3(BJ) relaxations of a neutral species, with its vibrations, and its single points in four functionals and with spin–orbit coupling, and its ions at that structure, its Hartree–Fock orbitals and its dipole in small fields, in PySCF, 2 runs (13 to 14 atoms): 999 to 1,073 s each on 8 vCPUs (AMD EPYC).", "search over the ions' shapes, conformers and spins, with the learned potential OrbMol-v2, 4 runs (5 to 14 atoms): 17 to 71 s each on 4 vCPUs (AMD EPYC, Intel Xeon).", "ωB97X-D3(BJ) relaxations of a cation, with its vibrations, and its single points in four functionals and with spin–orbit coupling, in PySCF, 2 runs (13 to 14 atoms): 540 to 1,618 s each on 8 vCPUs (AMD EPYC).", "ωB97X-D3(BJ) relaxations of an anion, with its vibrations, and its single points in four functionals and with spin–orbit coupling, in PySCF, 4 runs (13 to 14 atoms): 288 to 1,129 s each on 8 vCPUs (AMD EPYC).", "search over shapes, conformers and spins, with the learned potential OrbMol-v2 (13 atoms): 50 s on 4 vCPUs (AMD EPYC).", "ωB97X-D3(BJ) relaxations of a neutral species, with its vibrations, and its single points in four functionals and with spin–orbit coupling, and its ions at that structure, its Hartree–Fock orbitals and its dipole in small fields, in PySCF, 3 runs (1 to 9 atoms): 14 to 573 s each on 4 vCPUs (AMD EPYC).", "ωB97X-D3(BJ) relaxations of a cation, with its vibrations, and its single points in four functionals and with spin–orbit coupling, in PySCF, 3 runs (1 to 9 atoms): 10 to 1,082 s each on 4 vCPUs (AMD EPYC).", "ωB97X-D3(BJ) relaxations of an anion, with its vibrations, and its single points in four functionals and with spin–orbit coupling, in PySCF, 2 runs (1 to 5 atoms): 13 to 763 s each on 4 vCPUs (AMD EPYC).", "ωB97X-D3(BJ) relaxations of an anion, in PySCF (9 atoms): 27 s on 4 vCPUs (AMD EPYC)."]}